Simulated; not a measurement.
{"formula": "ScMnRhSi2", "space_group": "I-4m2", "property": "magnetocrystalline anisotropy and orbital moments", "method": {"name": "r²SCAN with spin–orbit coupling, in the projected form, by second variation, summed by tetrahedra", "program": "dft", "known_error": "On 20 ferromagnetic metals in our tests, given their measured structures and orders, it had the measured easy direction for 16 and the anisotropy constant within a factor of two for 10, but another order can reverse its sign. r²SCAN has no unique form for spins that can tilt. On 60 random magnets with small cells, in the DFT code but with smearing, older PAW data and coarser k-meshes, the spin–orbit part in its multicollinear form, which we trust less, differed from the projected form's by a median of 21%, and had the other sign for 6. In the projected form, second variation came within 10% of self-consistent runs for 56 of the 58 of those that had both."}, "notes": ["These values belong to the calculated collinear order, which may well not be the real one, and another order would have others.", "In the calculated order, spins are opposed in half of the Mn–Mn pairs at 3.86 Å and in all at 5.46 Å. The real crystal's pattern can be another.", "The anisotropy is for 0 K, and includes the dipolar energy. We haven't tested the orbital moments against measurements.", "The remaining notes are on the crystal's structure and ground state.", "r²SCAN can give a metal moments that are too large, or that the real one lacks, and can choose the wrong order."], "caution": "The crystal's structure or ground state is in some doubt; see the notes after the results.", "values": {"anisotropy_constant_MJ_per_m3": 0.098, "anisotropy_energy_meV_per_magnetic_atom": 0.047, "easy_axis": "[1 0 −0.77]", "hard_axis": "[1 0 0.18]", "direction_is_clear_of_the_k_point_error": true, "orbital_moments_μB": {"spins along [1 0 −0.77]": {"Mn": 0.021}, "spins along b": {"Mn": 0.023}}}, "structure": {"cell": {"a": 3.862, "c": 10.32}, "sites": [["Sc", "2a", 0, 0, 0], ["Mn", "2c", 0, 0.5, 0.25], ["Rh", "2d", 0, 0.5, 0.75], ["Si", "4e", 0, 0, 0.3883]], "relaxed_in": "r²SCAN", "starting_structure": "a calculated one from the Open Quantum Materials Database"}, "ground_state": {"method": "r²SCAN", "program": "dft", "energy_above_hull_meV_per_atom": 5, "magnetic_order": "antiferromagnetic"}, "notes_on_the_results": {"notes": ["Spin–orbit coupling is added to the collinear state by second variation. In r²SCAN the spin moments within atomic spheres are Mn ±3.25; Si ±0.04 and 0.00 μB.", "The easiest direction is [1 0 −0.77]. Spins along b cost 0.047 meV per magnetic atom more, and along [1 0 0.18], the hardest, 0.139. The barrier between the first two is K = 0.098 MJ/m³, to within about 0.021 from the k-points and how they are summed. The order has less symmetry than the crystal, and this is for the domain whose spins are reversed by the shortest step along a and kept by that along b.", "In meV per magnetic atom, the energy along b less that along [1 0 −0.77] is made of +0.070 from spin–orbit coupling in second variation with smearing, +0.001 from removing the smearing and −0.023 from the dipolar fields between the atoms (without a sample's shape). Half the change in each element's spin–orbit energy is Sc +0.002, Mn +0.171, Rh −0.106, Si +0.004. That splits what two elements cause together equally between them, and would add up to the first part if second order were exact.", "Orbital moments are means over a site's atoms, projected on orthogonalised (Löwdin) atomic orbitals, in second variation, and positive where parallel to the atom's spin.", "The dipolar part is summed over the spin density of the run without spin–orbit coupling. It leaves out each atom's field on itself, taking an atom to be all the points that lie nearest to it.", "In its projected form, r²SCAN sees the spin density only along the direction that is being tested, so a tilt of the spins away from that direction has no exchange field.", "The finest k-mesh has 2,304 points. The directions' energies are summed on it by tetrahedra, which have no smearing but converge more slowly with the k-mesh. The density, the spin and orbital moments and the elements' shares have a Gaussian smearing of 0.1 eV. The PAW data and the cutoff, of 528 eV, are the defaults of the DFT code.", "The remaining notes are on the crystal's structure and ground state.", "In its magnetic order, a distortion strains the crystal by up to 0.2% and shifts atoms by up to 0.01 Å, which is averaged out in the structure that is given."]}, "run_times": {"this_property": ["r²SCAN single point (10 atoms, 288 k-points, spin-polarised): 39 s on 4 vCPUs (Intel Xeon).", "NumPy and SciPy, dipolar sum over the spin density: 4 s on 4 vCPUs (Intel Xeon).", "r²SCAN single point with force-theorem magnetic anisotropy, continued from the converged state (10 atoms, 288 k-points, 2,304-point k-mesh for the non-self-consistent bands, spin-polarised): 8.1 min on 4 vCPUs (Intel Xeon).", "Together these used 35 vCPU-minutes."]}}